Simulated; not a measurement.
{"material": "PdH", "space_group": "Fm-3m (225)", "method": "Plane-wave PAW DFT in our DFT code, on a perfect, fully ordered crystal, which may really be disordered, or stable only at another pressure or temperature. The main method, r²SCAN, relaxed it at 0 K within its space group, and searched its primitive cell for a lower electronic or magnetic state. Its Fermi surface is in r²SCAN, PBEsol, LAK (the meta-GGA of Lebeda, Aschebrock and Kümmel), HSE06 and r²SCAN with spin–orbit coupling, all from that structure and any moments, with no further search. Spin–orbit coupling is left out unless it's named. The interpolated bands were cut into sheets at a row of energies, for a thermal mean at 295 K, and Chambers's formula was summed over the electrons' semiclassical orbits on them, without magnetic breakdown. Except in any section on phonons, the scattering isn't calculated. Every state is assumed to have either the same mean free path λ or the same relaxation time, whose size then cancels from the weak-field Hall coefficient.", "definitions": "The Hall tensor R is that of E = (R B) × J, and is negative for electrons. Its mean is a third of its trace. The Hall density is 1/|eR|, from that mean, and counts the carriers only for a single round pocket. ρλ is the resistivity times an equal path, and its mean is that of the mean conductivity. The Hall mobility is the size of the mean R over the mean resistivity, so in an anisotropic metal it mixes directions. It's left out where the anisotropy is extreme, or puts it above the mobility for every choice of axes. The ballistic conductance is per area of the named plane. x lies along a, y in the plane of a and b, and z at right angles to both.", "tests": "Our tests, as shares of a Hall tensor's largest component (or of 0.5e-10 m³/C, if that is more), for assumed scattering: in the main method, finer meshes and sheets moved about 4,000 metals' tensors at 0 K by a median 0.3%, about one in 100 by over 10%, and the worst by 56%. Our own sum over the triangles stands in for the orbits where the usual sheets failed, where ρλ differs over tenfold between directions, or where the tensors at 0 and 295 K lie very far apart. In PBEsol, VASP with BoltzTraP2 repeated 131 cells of up to 8 atoms within a median 2.5% for equal paths and 5% for equal times, though a tenth were over about 20% off, and the worst 73%. The finer settings moved the mean transverse magnetoresistance at 100 T nm by a median 0.3% of itself and up to 20%, where it's over 0.001%. HSE06's k-mesh is twice as coarse as the others', and neither it nor the phonons' meshes were tested.", "lab_check": "Our Hall coefficients missed their lab check, which was fixed beforehand for equal paths. In 15 nonmagnetic compounds at room temperature, two of them silicides and none an aluminide, the main method's differed from the measured ones by a median 59%, with one sign wrong, and 5 of 14 elements' signs were wrong too. For equal times the compounds' differed by 57%, with no sign wrong. With the phonons' own scattering they differed by 39%, with no sign wrong, in the 14 that gave a value. Most of the measurements are of films or were read off figures, and three doubtful ones were left out. Other studies of three of our worst misses, which we looked for only afterwards, differ from those used by up to tenfold and lie nearer to ours, so these figures may overstate our errors up to twofold.", "doubts": ["Some of these results are doubtful; see the notes after them."], "with_the_phonons'_scattering": {"method": "The linearised Boltzmann equation was solved at 295 K, at each functional's own 0 K lattice and without spin–orbit coupling, with harmonic phonons and their couplings from density-functional perturbation theory. It leaves out thermal expansion, anharmonicity, defects and all other scattering. The mean free path is ρλ over the resistivity, averaged over three axes.", "doubts": ["Some of these results are doubtful; see the notes after them."], "by_method": {"PBEsol": {"Hall_coefficient_1e-10_m3_C": -0.43, "resistivity_uohm_cm": 39.1, "mean_free_path_nm": 2.23, "Hall_mobility_cm2_V_s": 1.1, "cell_lengths_A": [4.072, 4.072, 4.072]}}, "no_result": {"r²SCAN": "Its harmonic phonons have imaginary modes, of up to 35i meV, beside which the scattering has no converged value.", "RPBE": "Its harmonic phonons have imaginary modes, of up to 36i meV, beside which the scattering has no converged value."}, "the_resistivity's_lab_check": "This method missed its lab check. At room temperature the main method differed from the measured phonon-limited resistivities of 10 compounds by a factor of 1.6 on average (7 too low). Studies of one compound can differ by 70%. It differed from 16 less certain values, most of which include defects' resistance, by a factor of 1.9 on average (15 too low).", "notes_on_the_results": {"doubts": ["In PBEsol the program warned that its phonons hadn't converged with their meshes."]}}, "Hall_coefficient_at_295_K_for_assumed_scattering_1e-10_m3_C": {"r²SCAN": {"equal_mean_free_paths": -0.252, "equal_relaxation_times": -0.737}, "PBEsol": {"equal_mean_free_paths": -0.27, "equal_relaxation_times": -0.787}, "LAK": {"equal_mean_free_paths": -0.238, "equal_relaxation_times": -0.689}, "HSE06": {"equal_mean_free_paths": -0.253, "equal_relaxation_times": -0.604}, "r²SCAN with spin–orbit coupling": {"equal_mean_free_paths": -0.252, "equal_relaxation_times": -0.712}}, "its_mean_for_equal_paths": {"sign": "All 5 methods with a value have it negative, though they share that assumption.", "range_across_methods_1e-10_m3_C": 0.032, "as_percent_of_their_mean_size": 13.0}, "from_that_mean": {"r²SCAN": {"sign": "as of electrons", "Hall_density_1e22_per_cm3": 24.7, "Hall_density_per_atom": 2.13, "Hall_mobility_for_each_nm_of_path_cm2_V_s": 0.282}, "PBEsol": {"sign": "as of electrons", "Hall_density_1e22_per_cm3": 23.1, "Hall_density_per_atom": 2.0, "Hall_mobility_for_each_nm_of_path_cm2_V_s": 0.304}, "LAK": {"sign": "as of electrons", "Hall_density_1e22_per_cm3": 26.2, "Hall_density_per_atom": 2.26, "Hall_mobility_for_each_nm_of_path_cm2_V_s": 0.264}, "HSE06": {"sign": "as of electrons", "Hall_density_1e22_per_cm3": 24.7, "Hall_density_per_atom": 2.13, "Hall_mobility_for_each_nm_of_path_cm2_V_s": 0.281}, "r²SCAN with spin–orbit coupling": {"sign": "as of electrons", "Hall_density_1e22_per_cm3": 24.8, "Hall_density_per_atom": 2.14, "Hall_mobility_for_each_nm_of_path_cm2_V_s": 0.281}}, "by_band_in_r²SCAN_for_equal_paths": {"about": "The bands near the Fermi level, upwards in energy, but for those with next to no part. Two that a screw axis sticks together on a face of the zone count as one.", "bands": [{"percent_of_the_conductivity": 100.0, "part_of_the_mean_Hall_coefficient_1e-10_m3_C": -0.252}]}, "magnetoresistance": {"about": "The rise of the resistivity in a field, in % and to no finer than 0.001, for equal paths. It depends only on the field times the path. A mean is over fields and currents along x, y and z. These values have no lab check.", "transverse_mean": {"r²SCAN": {"100 T nm": 0.036, "1000 T nm": 2.9}, "PBEsol": {"100 T nm": 0.041, "1000 T nm": 3.1}, "LAK": {"100 T nm": 0.033, "1000 T nm": 2.7}, "HSE06": {"100 T nm": 0.033, "1000 T nm": 2.7}, "r²SCAN with spin–orbit coupling": {"100 T nm": 0.036, "1000 T nm": 2.9}}, "longitudinal_mean": {"r²SCAN": {"100 T nm": 0.091, "1000 T nm": 8.1}, "PBEsol": {"100 T nm": 0.095, "1000 T nm": 8.4}, "LAK": {"100 T nm": 0.089, "1000 T nm": 7.9}, "HSE06": {"100 T nm": 0.088, "1000 T nm": 7.9}, "r²SCAN with spin–orbit coupling": {"100 T nm": 0.091, "1000 T nm": 8.1}}}, "Fermi_surface": {"r²SCAN": {"rho_lambda_1e-16_ohm_m2": 8.95, "mean_speed_1e5_m_s": 8.34, "ballistic_conductance_1e15_S_m2": {"(001)": 0.839, "(110)": 0.844, "(111)": 0.824}}, "PBEsol": {"rho_lambda_1e-16_ohm_m2": 8.87, "mean_speed_1e5_m_s": 7.92, "ballistic_conductance_1e15_S_m2": {"(001)": 0.852, "(110)": 0.851, "(111)": 0.824}}, "LAK": {"rho_lambda_1e-16_ohm_m2": 9.01, "mean_speed_1e5_m_s": 8.42, "ballistic_conductance_1e15_S_m2": {"(001)": 0.83, "(110)": 0.839, "(111)": 0.824}}, "HSE06": {"rho_lambda_1e-16_ohm_m2": 9.0, "mean_speed_1e5_m_s": 10.4, "ballistic_conductance_1e15_S_m2": {"(001)": 0.83, "(110)": 0.842, "(111)": 0.825}}, "r²SCAN with spin–orbit coupling": {"rho_lambda_1e-16_ohm_m2": 8.96, "mean_speed_1e5_m_s": 8.23, "ballistic_conductance_1e15_S_m2": {"(001)": 0.839, "(110)": 0.844, "(111)": 0.824}}}, "at_0_K": {"Hall_coefficient_1e-10_m3_C": {"r²SCAN": {"equal_mean_free_paths": -0.252, "equal_relaxation_times": -0.738}}, "largest_change_of_a_component_with_finer_meshes_and_sheets_in_r²SCAN": {"equal_mean_free_paths": {"1e-10_m3_C": 0.0, "percent_of_the_largest_component": 0.0}, "equal_relaxation_times": {"1e-10_m3_C": 0.0, "percent_of_the_largest_component": 0.0}}}, "copper_calculated_likewise": {"Hall_coefficient_at_295_K_1e-10_m3_C": {"with_the_phonons'_scattering": {"r²SCAN": -0.399, "PBEsol": -0.389, "RPBE": -0.477}, "equal_mean_free_paths": {"r²SCAN": -0.357, "PBEsol": -0.358, "LAK": -0.35, "HSE06": -0.375}, "equal_relaxation_times": {"r²SCAN": -0.452, "PBEsol": -0.453, "LAK": -0.444, "HSE06": -0.472}}, "transverse_magnetoresistance_at_100_T_nm_percent": {"r²SCAN": 0.027, "PBEsol": 0.027, "LAK": 0.027, "HSE06": 0.028}}, "structure_in_r²SCAN": {"conventional_cell": {"lengths_A": [4.1016, 4.1016, 4.1016], "angles_deg": [90.0, 90.0, 90.0]}, "primitive_vectors_A": [[0.0, 2.0508, 2.0508], [2.0508, 0.0, 2.0508], [2.0508, 2.0508, 0.0]], "fractional_sites": [["Pd", 0.0, 0.0, 0.0], ["H", 0.5, 0.5, 0.5]]}, "notes_on_the_results": {"doubts": ["Its lattice has imaginary harmonic phonons at 295 K in r²SCAN and RPBE, of up to 36i meV. Whether the real crystal keeps this structure wasn't calculated. In r²SCAN and RPBE the program warned that its phonons hadn't converged with their meshes."]}, "run_times": ["r²SCAN relaxation of the crystal, with a search for lower electronic states, in our DFT code (2 atoms): 35 s on 32 vCPUs (Intel Xeon).", "r²SCAN Fermi sheets at 295 K, with their orbits in a magnetic field, in our DFT code (2 atoms): 60 s on 16 vCPUs (Intel Xeon).", "r²SCAN Fermi sheets at 0 K, with their orbits in a magnetic field, in our DFT code, 2 runs (2 atoms): 14 to 28 s each on 16 vCPUs (Intel Xeon).", "PBEsol Fermi sheets at 295 K, with their orbits in a magnetic field, in our DFT code (2 atoms): 15 s on 16 vCPUs (Intel Xeon).", "LAK Fermi sheets at 295 K, with their orbits in a magnetic field, in our DFT code (2 atoms): 14 s on 16 vCPUs (AMD EPYC).", "HSE06 Fermi sheets at 295 K, with their orbits in a magnetic field, in our DFT code (2 atoms): 44 s on 16 vCPUs (Intel Xeon).", "r²SCAN with spin–orbit coupling Fermi sheets at 295 K, with their orbits in a magnetic field, in our DFT code (2 atoms): 24 s on 16 vCPUs (AMD EPYC).", "r²SCAN phonons and their Hall coefficient, in our DFT code (2 atoms): 539 s on 32 vCPUs (Intel Xeon).", "PBEsol relaxation of the crystal, with a search for lower electronic states, in our DFT code (2 atoms): 11 s on 32 vCPUs (AMD EPYC).", "PBEsol phonons and their Hall coefficient, in our DFT code (2 atoms): 115 s on 32 vCPUs (AMD EPYC).", "RPBE relaxation of the crystal, with a search for lower electronic states, in our DFT code (2 atoms): 11 s on 32 vCPUs (AMD EPYC).", "RPBE phonons and their Hall coefficient, in our DFT code (2 atoms): 447 s on 32 vCPUs (AMD EPYC)."]}